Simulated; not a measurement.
{"formula": "LaY3O6", "space_group": "C2", "property": "vacancy", "of": {"defect": "Y vacancy", "site": ["Y", "4c", 0.2487, 0.0262, 0.5339], "charge": 0}, "method": {"name": "r²SCAN supercell, relaxed in a fixed cell", "program": "dft", "known_error": "In 25 pure metals the vacancy's energy was 0.3 eV from the measured one on average and up to 1.1 eV off, and five vacancies other than O's in compounds with a gap were 0.2 to 1.1 eV too low; no alloy or metallic compound was checked, and of magnetic compounds only two oxides, whose O vacancies were 0.3 and 0.9 eV too high."}, "notes": ["It is in a supercell of 80 atoms that repeats every 10.8 Å.", "In the compound the chemical potential of Y is at most its element's, and wherever it is lower, the vacancy costs less by as much.", "Only the neutral defect was calculated, though in a crystal with a gap a charged one may cost less.", "An element's sites are numbered in the order in which the structure lists them.", "The remaining notes are on the crystal's structure and ground state.", "The gap in r²SCAN is typically 20 to 30% too narrow, by our tests."], "caution": "Some of these results are doubtful; see the notes after them.", "structure": {"cell": {"a": 15.293, "b": 10.789, "c": 10.785, "beta": 134.85}, "sites": [["La", "2a", 0, 0, 0], ["La", "2a", 0, 0.4939, 0], ["La", "4c", 0.03, 0.7764, 0.2831], ["Y", "2b", 0, 0.0609, 0.5], ["Y", "2b", 0, 0.5543, 0.5], ["Y", "4c", 0.0344, 0.2758, 0.7812], ["Y", "4c", 0.2415, 0.2789, 0.7386], ["Y", "4c", 0.2485, 0.5261, 0.9667], ["Y", "4c", 0.2487, 0.0262, 0.5339], ["Y", "4c", 0.2497, 0.2742, 0.249], ["O", "4c", 0.1056, 0.4049, 0.7045], ["O", "4c", 0.114, 0.1517, 0.0087], ["O", "4c", 0.1152, 0.1755, 0.4747], ["O", "4c", 0.1156, 0.9096, 0.5266], ["O", "4c", 0.1232, 0.3699, 0.2684], ["O", "4c", 0.1227, 0.6482, 0.2189], ["O", "4c", 0.123, 0.6698, 0.7568], ["O", "4c", 0.1317, 0.8761, 0.993], ["O", "4c", 0.1519, 0.1361, 0.7811], ["O", "4c", 0.1534, 0.6302, 0.5256], ["O", "4c", 0.1565, 0.4112, 0.0219], ["O", "4c", 0.1591, 0.9171, 0.2917]], "relaxed_in": "r²SCAN", "starting_structure": "a guess, made by putting other elements into another crystal's structure, and relaxing or resizing it with learned potentials"}, "values": {"formation_energy_with_its_atom_put_in_its_element_eV": 13.03, "the_same_with_no_atom_moved_eV": 15.59, "element_as": "hcp Y (space group P6_3/mmc, ferromagnetic in r²SCAN, unlike the real metal; the moments lower that metal by about 40 meV per Y atom)", "change_of_net_moment_muB": 1.0}, "ground_state": {"method": "r²SCAN", "program": "dft", "energy_above_hull_meV_per_atom": 22, "magnetic_order": "none"}, "notes_on_the_results": {"notes": ["Of the sites that DFT relaxed, the cheapest is Y6.", "Relaxing moves the nearest atoms: 6 O by between 0.26 Å inwards and 0.49 Å outwards. That counts only the distance from the site, and the whole move is up to 1.06 Å. The distances that shorten by 0.4 Å or more, to under 3.6 Å, are 1 O–O from 3.07 to 1.33 Å, 1 O–Y from 4.23 to 3.41 Å, 2 O–Y from 4.18 to 3.53 Å, 2 O–Y from 4.06 to 3.55 Å, 1 O–O from 3.57 to 3.07 Å, 1 O–O from 3.64 to 3.24 Å and 1 more, which may include new bonds.", "The crystal's gap in r²SCAN is 4.17 eV, and the vacancy leaves 1.0 empty states in it, about 1.2 eV above the valence band. Its filled levels lie up to about 0.1 eV above the valence band.", "Many real oxides, nitrides and halides trap a hole on one or two anions beside a cation's vacancy, and a functional without exact exchange tends to spread it. So such a vacancy's empty levels may lie much deeper in the gap, and nothing here shows that it is a shallow acceptor.", "A learned potential (PET-OMat) gave DFT its first guesses. It also pushed the atoms around this vacancy to look for other minima, and the lowest that it reached in that way led DFT to the form that counts. Such a search can miss a still lower one. 23 further starting structures for DFT, on three of the sites, had a new bond between two of the vacancy's anions, or one anion moved into the empty site. Those gave no clearly lower form. Also relaxed: Y2 from a pushed guess, 0.19 eV higher (its largest move is O's 0.95 Å and its shortest new contact is O–O at 1.33 Å); Y5 from a pushed guess, 0.43 eV higher (its largest move is O's 1.14 Å and its shortest new contact is O–O at 1.33 Å); Y7 from a pushed guess, 0.60 eV higher (its largest move is O's 1.06 Å and its shortest new contact is O–O at 1.33 Å); Y3 from a pushed guess, 0.68 eV higher; Y1 from a pushed guess, 0.72 eV higher; Y6 from a starting structure with bonded anions, 0.86 eV higher; Y4 from a pushed guess, 0.90 eV higher; Y6 from a starting structure with an anion in the empty site, 1.00 eV higher; Y2 from a starting structure with bonded anions, 1.07 eV higher; Y6 from a starting structure with bonded anions, 1.09 eV higher; Y5 from a starting structure with bonded anions, 1.14 eV higher; Y7 from its first guess, 1.18 eV higher; and 15 more."]}, "run_times": {"this_property": ["The learned potential PET-OMat, relaxations of a supercell with a vacancy (79 atoms, 7 defect positions): 4.0 min on 16 vCPUs (AMD EPYC).", "r²SCAN relaxation in a fixed cell, 87 runs (4 k-points): from 24 s (79 atoms, 5 steps) to 3.5 min (79 atoms, spin-polarised, 19 steps) on 16 vCPUs, summing to 1.9 h.", "r²SCAN single point, 108 runs: from 15 s (40 atoms, 32 k-points) to 1.7 min (79 atoms, 16 k-points, spin-polarised) on 16 vCPUs, summing to 72 min.", "r²SCAN single point (40 atoms, 2×2×2 k-mesh): 21 s on 4 vCPUs (Intel Xeon).", "Together these used 51 vCPU-hours.", "Its runs, timed or not, include those on the perfect crystal, but not any shared ones behind its element's energy."]}}